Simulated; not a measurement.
{"material": "amorphous SiO₂/largely crystalline HfO₂ with an oxide layer of 75% Sm and 25% Al", "family": "dipole layers between amorphous silica and largely crystalline hafnia", "design": {"dopant": "Sm", "codopant": "Al", "share": 25}, "added_cations_1e14_per_cm2": {"Al": 1.81, "Sm": 5.44}, "method": "Learned potentials made this structure. NEP89 quenched the two films, and PET-MAD relaxed them, and then, with every mass set to 25 u, melted the middle of the stack at 5000 K, held it at 3200 K for 4.5 ps, cooled it to 1400 K in 9 ps and then to 100 K, and relaxed it. r²SCAN in our DFT code at 500 eV (PAW, Γ point, dipole correction) then relaxed it for up to 12 steps, towards 0.12 eV/Å. Atoms tagged 0 stayed where the potentials put them, and those tagged 2 moved as one body. The undoped stacks' and crystalline oxides' values were calculated beforehand in our DFT code, with the same PAW files. A threshold shift is the vacuum step of a blank, which is the same stack with a layer of HfO₂, less this stack's. The learned potential is poor for open 4f shells, so it melted Y in place of Sm, and only the DFT relaxation tells the two apart. There Sm is trivalent, with its 4f electrons held in the core, so their levels are left out of the gap.", "check_against_measurements": "This method missed its check: for six elements, differences between mean shifts were 0.32 V off, where 0.25 was allowed and predicting no change gives 0.44. That supports a large change's direction, and not its size. The other quantities are unchecked. Measured with Al alone, in other stacks: +40 mV for each 10¹⁴/cm² (Suarez-Segovia et al., IEEE Electron Device Letters), and +0.12 V for 0.56 nm of its oxide (Zheng et al., IEEE Transactions on Electron Devices, 2022). No measured shift was compared for Sm.", "limits": "There is no silicon channel, gate metal or fixed charge, and the layer was put at the interface by hand. The potentials have no explicit long-range electrostatics. PET-MAD's energies favour large dipoles more than r²SCAN's do, so it probably exaggerates differences between layers. The slab's free faces can set its gap. The melt's height is fixed by an assumed volume for each oxide, which the added thickness mostly repeats.", "note": "This is one small glass. Its step scatters from glass to glass by 0.6 to 1.2 V, depending on the layer, so only the mean of many is a prediction. A state's shares are as our DFT code divides it among the atoms, and another division would give other shares.", "caution": "Some of these results are doubtful; see the notes after them.", "zero_of_the_shifts": "The blank only adds HfO₂ to HfO₂, which should shift nothing, yet its vacuum step lies 0.26 ± 0.05 V from that of the stack with no layer, for an unknown cause. So the zero of these shifts is unsure by about that much, and those from the blank were mostly more negative than the measured ones.", "threshold_shift_of_all_cells_V": {"mean": -0.41, "standard_error": 0.08, "cells": 128, "mean_from_the_stack_with_no_layer": -0.145}, "r2SCAN": {"vacuum_step_hafnia_less_silica_eV": 0.046, "slab_gap_eV": 3.718, "highest_filled_state_shares": {"O": 0.95, "Si": 0.01, "Hf": 0.03, "Sm": 0.01, "Al": 0.0}, "lowest_empty_state_shares": {"O": 0.56, "Si": 0.04, "Hf": 0.11, "Sm": 0.29, "Al": 0.0}, "threshold_shift_V": -1.547, "largest_force_left_eV_per_angstrom": 0.095, "dopants": {"Al": {"effective_coordination_number": 5.22, "oxygen_bond_angstrom": 1.881, "share_of_its_oxygens_on_Si": 0.27, "share_of_its_oxygens_on_Hf": 0.64}, "Sm": {"effective_coordination_number": 5.44, "oxygen_bond_angstrom": 2.335, "share_of_its_oxygens_on_Si": 0.45, "share_of_its_oxygens_on_Hf": 0.52}}, "Si_O_Si_bridges": 43, "oxygens_on_one_Si": 10, "O_O_bonds": 0}, "structure_from_the_learned_potentials": {"cell_angstrom": [10.5, 10.5, 29.0], "elements": "O Si O O O O Si O O O Si O O O Si O O Si O Si O Si O O O Si O Si Si O Si Si O O O O Si O O O O O Si O O O O O Si Si Si Si O O O O O O O O Si O O Si Si Si O O Si O Si O O Hf O Hf Hf Hf Hf O Hf O Hf Hf O O Hf O Hf O Hf O Hf O O Hf O O O Hf O Hf O O O O O O O O O O Hf O O O O O O O O O O O Hf Hf Hf O Hf O O Hf O O O O Hf O Hf O Hf O O O Sm Sm Sm Sm O O O O O O O Sm O O O Sm O Al Al O", "tags": "01010000100110100100010101110100001000111101111011010101101111101001001111221122122112121211222211111221222112212122211112221221111212111222212111111111111111111111", "positions_angstrom": [[2.121, 7.28, 5.167], [5.283, 9.524, 9.263], [10.264, 1.556, 7.902], [3.961, 1.706, 14.134], [2.691, 8.242, 7.656], [8.355, 8.876, 6.721], [4.831, 10.38, 6.05], [0.05, 10.174, 5.941], [4.884, 4.385, 15.803], [6.27, 8.581, 8.289], [0.687, 0.964, 6.678], [0.139, 10.414, 11.13], [1.356, 2.161, 9.79], [10.127, 7.461, 5.538], [9.36, 9.786, 11.855], [0.096, 8.623, 7.954], [5.405, 4.219, 6.317], [4.908, 6.457, 9.94], [1.073, 3.748, 7.507], [0.381, 2.865, 8.661], [3.674, 9.359, 5.472], [8.985, 3.221, 10.789], [3.021, 3.514, 5.644], [8.121, 0.294, 11.93], [0.8, 4.905, 5.183], [4.179, 5.565, 14.906], [7.009, 2.367, 17.738], [5.543, 1.302, 14.041], [0.868, 6.426, 5.75], [6.007, 6.009, 11.069], [1.425, 3.586, 5.931], [3.498, 0.993, 8.273], [4.831, 1.484, 5.576], [4.603, 10.494, 7.643], [6.31, 0.034, 10.053], [6.742, 6.724, 6.559], [9.913, 8.779, 6.491], [4.023, 2.496, 7.875], [3.817, 0.213, 9.723], [1.489, 6.412, 12.351], [9.323, 9.106, 13.456], [8.864, 4.596, 11.591], [6.857, 8.356, 6.803], [3.454, 6.13, 10.543], [2.874, 8.582, 11.833], [9.649, 3.621, 9.363], [7.138, 4.972, 13.345], [1.055, 6.288, 7.369], [2.311, 7.178, 11.216], [8.743, 4.904, 13.17], [1.317, 7.613, 8.259], [8.557, 7.788, 12.77], [0.813, 2.128, 5.528], [8.902, 8.32, 11.258], [2.126, 0.716, 7.421], [6.97, 7.552, 12.968], [2.039, 1.309, 12.185], [6.137, 9.443, 5.807], [7.572, 2.416, 10.605], [1.404, 7.443, 9.842], [6.196, 6.115, 12.677], [10.05, 2.336, 11.633], [4.832, 6.018, 13.491], [5.452, 5.758, 6.93], [6.906, 1.047, 11.197], [3.242, 7.932, 6.139], [4.287, 6.706, 6.323], [4.787, 8.145, 9.989], [4.372, 2.923, 6.332], [5.309, 5.519, 8.537], [0.827, 1.433, 11.2], [9.303, 6.477, 13.357], [4.264, 4.538, 20.182], [7.656, 6.125, 17.676], [2.563, 3.371, 21.812], [4.313, 4.785, 22.298], [4.325, 5.858, 18.562], [9.485, 3.208, 19.753], [4.312, 10.032, 22.311], [6.067, 5.897, 22.018], [6.03, 8.518, 19.648], [9.562, 3.368, 21.816], [0.812, 4.783, 22.298], [2.502, 8.407, 19.748], [7.548, 4.537, 16.296], [2.562, 0.645, 22.015], [9.519, 8.297, 19.688], [4.312, 8.659, 23.783], [0.772, 0.622, 18.69], [7.809, 3.41, 23.771], [4.083, 0.47, 18.082], [5.807, 7.314, 17.912], [9.564, 2.117, 23.4], [2.562, 8.619, 21.828], [4.309, 3.413, 23.769], [0.814, 10.031, 22.311], [0.854, 2.041, 20.049], [7.759, 7.247, 19.543], [0.77, 9.769, 20.257], [0.776, 5.71, 18.284], [4.239, 9.784, 20.048], [7.815, 4.783, 22.301], [0.812, 6.217, 23.829], [7.826, 9.738, 20.057], [4.313, 0.974, 23.828], [6.06, 3.373, 21.814], [6.06, 8.62, 21.828], [0.856, 4.537, 20.016], [7.822, 4.419, 20.263], [0.813, 0.973, 23.83], [0.816, 3.412, 23.769], [9.732, 9.752, 18.202], [2.563, 7.364, 23.407], [2.733, 4.532, 18.113], [7.818, 6.217, 23.832], [9.562, 0.64, 22.02], [6.065, 0.646, 22.018], [9.702, 7.114, 17.836], [7.754, 7.41, 16.1], [4.412, 2.042, 19.524], [2.272, 9.8, 18.268], [9.564, 5.895, 22.014], [9.561, 8.617, 21.827], [4.313, 6.218, 23.827], [6.253, 3.201, 19.646], [7.811, 10.031, 22.313], [6.063, 2.121, 23.399], [9.728, 1.862, 17.94], [2.656, 3.163, 19.645], [7.901, 1.9, 19.947], [2.291, 1.811, 17.842], [2.564, 2.122, 23.397], [4.286, 7.254, 19.989], [2.562, 5.897, 22.013], [2.587, 7.133, 17.994], [6.578, 2.256, 14.81], [7.905, 0.564, 18.254], [7.813, 0.972, 23.833], [9.564, 7.363, 23.407], [0.813, 8.658, 23.783], [6.065, 7.366, 23.409], [6.034, 4.777, 18.336], [7.808, 8.657, 23.785], [0.785, 7.234, 19.836], [3.118, 2.916, 15.848], [0.96, 5.993, 14.372], [3.653, 10.485, 12.277], [9.531, 8.65, 16.192], [4.02, 6.938, 15.744], [5.727, 1.349, 12.283], [5.586, 10.185, 14.2], [3.95, 9.478, 16.547], [0.624, 4.902, 16.395], [2.77, 4.823, 14.618], [7.947, 10.19, 16.391], [9.392, 3.536, 16.326], [9.396, 4.628, 18.277], [9.721, 4.145, 14.162], [6.025, 10.074, 18.19], [6.065, 8.973, 16.019], [4.731, 1.929, 16.792], [6.204, 3.185, 16.316], [2.816, 8.095, 16.451], [1.226, 7.929, 15.641]]}, "structure_after_r2SCAN": {"cell_angstrom": [10.5, 10.5, 29.0], "elements": "O Si O O O O Si O O O Si O O O Si O O Si O Si O Si O O O Si O Si Si O Si Si O O O O Si O O O O O Si O O O O O Si Si Si Si O O O O O O O O Si O O Si Si Si O O Si O Si O O Hf O Hf Hf Hf Hf O Hf O Hf Hf O O Hf O Hf O Hf O Hf O O Hf O O O Hf O Hf O O O O O O O O O O Hf O O O O O O O O O O O Hf Hf Hf O Hf O O Hf O O O O Hf O Hf O Hf O O O Sm Sm Sm Sm O O O O O O O Sm O O O Sm O Al Al O", "tags": "01010000100110100100010101110100001000111101111011010101101111101001001111221122122112121211222211111221222112212122211112221221111212111222212111111111111111111111", "positions_angstrom": [[2.121, 7.28, 5.167], [5.23, 9.512, 9.205], [10.264, 1.556, 7.902], [3.835, 1.682, 13.928], [2.691, 8.242, 7.656], [8.355, 8.876, 6.721], [4.831, 10.38, 6.05], [0.05, 10.174, 5.941], [4.678, 4.367, 15.646], [6.27, 8.581, 8.289], [0.687, 0.964, 6.678], [-0.089, 10.435, 10.928], [1.301, 2.172, 9.826], [10.127, 7.461, 5.538], [9.148, 9.806, 11.677], [0.096, 8.623, 7.954], [5.405, 4.219, 6.317], [4.839, 6.472, 9.868], [1.073, 3.748, 7.507], [0.381, 2.865, 8.661], [3.674, 9.359, 5.472], [8.852, 3.23, 10.602], [3.021, 3.514, 5.644], [7.969, 0.366, 11.87], [0.8, 4.905, 5.183], [4.001, 5.495, 14.672], [6.994, 2.062, 17.405], [5.414, 1.329, 13.803], [0.868, 6.426, 5.75], [5.988, 6.109, 10.955], [1.425, 3.586, 5.931], [3.498, 0.993, 8.273], [4.831, 1.484, 5.576], [4.603, 10.494, 7.643], [6.237, 0.031, 9.97], [6.742, 6.724, 6.559], [9.913, 8.779, 6.491], [4.023, 2.496, 7.875], [3.735, 0.205, 9.699], [1.322, 6.105, 12.104], [9.191, 9.07, 13.234], [8.59, 4.604, 11.356], [6.857, 8.356, 6.803], [3.404, 6.049, 10.431], [2.774, 8.338, 11.905], [9.614, 3.654, 9.242], [6.953, 4.972, 13.21], [1.055, 6.288, 7.369], [2.227, 7.004, 11.167], [8.53, 4.894, 12.936], [1.317, 7.613, 8.259], [8.361, 7.788, 12.561], [0.813, 2.128, 5.528], [8.596, 8.379, 11.053], [2.126, 0.716, 7.421], [6.79, 7.586, 12.928], [1.731, 1.166, 12.262], [6.137, 9.443, 5.807], [7.487, 2.386, 10.323], [1.363, 7.44, 9.824], [6.047, 6.135, 12.563], [9.875, 2.371, 11.523], [4.644, 5.969, 13.254], [5.452, 5.758, 6.93], [6.793, 1.11, 11.059], [3.242, 7.932, 6.139], [4.287, 6.706, 6.323], [4.648, 8.153, 9.887], [4.372, 2.923, 6.332], [5.309, 5.519, 8.537], [0.642, 1.421, 11.169], [9.114, 6.46, 13.075], [4.11, 4.155, 19.836], [7.526, 5.824, 17.319], [2.398, 2.965, 21.454], [4.148, 4.379, 21.94], [4.177, 5.451, 18.208], [9.322, 2.788, 19.402], [4.148, 9.627, 21.953], [5.902, 5.491, 21.66], [5.86, 8.131, 19.288], [9.397, 2.962, 21.458], [0.648, 4.377, 21.94], [2.339, 7.956, 19.39], [7.388, 4.33, 15.969], [2.398, 0.239, 21.657], [9.363, 7.871, 19.356], [4.147, 8.253, 23.425], [0.622, 0.194, 18.383], [7.644, 3.004, 23.413], [3.958, 0.179, 17.747], [5.659, 6.894, 17.597], [9.399, 1.711, 23.042], [2.397, 8.213, 21.47], [4.144, 3.007, 23.411], [0.649, 9.625, 21.953], [0.691, 1.606, 19.75], [7.61, 6.86, 19.214], [0.652, 9.335, 19.898], [0.603, 5.241, 17.941], [4.027, 9.392, 19.621], [7.65, 4.377, 21.943], [0.647, 5.811, 23.471], [7.64, 9.328, 19.725], [4.148, 0.568, 23.47], [5.895, 2.967, 21.456], [5.895, 8.215, 21.47], [0.689, 4.109, 19.668], [7.658, 4.024, 19.888], [0.648, 0.567, 23.472], [0.651, 3.006, 23.411], [9.522, 9.362, 17.913], [2.398, 6.958, 23.049], [2.58, 4.097, 17.806], [7.653, 5.811, 23.474], [9.398, 0.234, 21.662], [5.9, 0.24, 21.66], [9.559, 6.688, 17.459], [7.591, 7.145, 15.783], [4.268, 1.638, 19.292], [2.025, 9.236, 17.777], [9.399, 5.489, 21.656], [9.396, 8.211, 21.469], [4.148, 5.812, 23.469], [6.106, 2.787, 19.327], [7.646, 9.625, 21.955], [5.898, 1.715, 23.041], [9.607, 1.422, 17.655], [2.505, 2.737, 19.352], [7.733, 1.478, 19.648], [2.156, 1.362, 17.621], [2.399, 1.716, 23.039], [4.134, 6.856, 19.645], [2.397, 5.492, 21.655], [2.454, 6.691, 17.638], [6.439, 2.2, 14.66], [7.748, 0.187, 17.943], [7.648, 0.566, 23.475], [9.4, 6.958, 23.049], [0.648, 8.253, 23.425], [5.9, 6.96, 23.051], [5.832, 4.265, 17.917], [7.643, 8.251, 23.427], [0.619, 6.791, 19.475], [2.802, 2.827, 15.671], [0.774, 5.758, 14.178], [3.501, 10.37, 12.22], [9.401, 8.409, 15.826], [3.824, 6.907, 15.421], [5.629, 1.532, 12.089], [5.428, 10.189, 13.802], [3.778, 9.377, 16.141], [0.587, 4.259, 16.078], [2.663, 4.688, 14.294], [7.804, 10.013, 16.01], [9.082, 3.019, 15.93], [9.258, 4.2, 17.913], [9.494, 4.073, 13.87], [5.879, 9.72, 17.827], [5.876, 8.741, 15.545], [4.568, 1.819, 16.639], [5.973, 3.083, 16.227], [2.596, 7.989, 16.272], [1.079, 7.729, 15.363]]}, "notes_on_the_results": {"known_limit": "Where our DFT code holds a lanthanide's 4f shell in the core, it uses pslibrary's PAW files with an added f projector. That projector was set by agreement with VASP, so a repeat in VASP isn't wholly independent. "}, "run_times": ["melt and quench of 2 cells with the learned potential PET-MAD, 64 runs (164 atoms): 2,030 to 4,439 s each on 4 vCPUs (AMD EPYC, Intel Xeon).", "r²SCAN relaxation in our DFT code, 128 runs (164 atoms): 111 to 1,265 s each on 16 vCPUs (AMD EPYC, Intel Xeon).", "HSE06 single point in our DFT code, 4 runs (164 atoms): 467 to 897 s each on 16 vCPUs (AMD EPYC, Intel Xeon)."]}